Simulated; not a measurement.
{"formula": "Tl5S2Br", "space_group": "I4/mcm", "property": "relaxed structure and formation energy", "method": {"name": "r²SCAN+rVV10", "program": "our DFT code"}, "notes": ["A learned potential took the relaxation's first steps, and DFT finished it. No distortion of lower symmetry was looked for, except any that an order of spins or orbitals brings, so the crystal may be unstable against one.", "The values with spin–orbit coupling rest on a further run, with no atom moved. All the others leave it out. In our tests on six compounds, our DFT code and VASP differed by 0.01 eV per atom on average in the coupling's effect on the formation energy.", "The hull is built from a list of measured and predicted phases of these elements, in the same method. Most of those were relaxed by a learned potential and then loosely by DFT, which in a few left the potential's cell as it was.", "Without spin–orbit coupling, which lowers free atoms of Tl, Pb, Bi and Po, the cohesive energy is too high.", "A label such as Tl1 counts that element's sites, in the structure's order.", "Our list of phases has no other structure of this formula, so none was compared.", "Its two gaps alone don't show whether spin–orbit coupling has inverted the bands.", "Without spin–orbit coupling, a narrow gap in r²SCAN+rVV10 of a compound of Sb, Te, Hg or Tl can be too wide as well as too narrow.", "With spin–orbit coupling a gap in r²SCAN+rVV10 is usually too narrow, unless the bands are inverted, so it needn't be nearer the real one than the gap without."], "caution": "Some of these results are doubtful; see the notes after them.", "values": {"formation_energy_eV_per_atom": -0.544, "energy_above_hull_meV_per_atom": 13, "cohesive_energy_eV_per_atom": 2.97, "band_gap_eV": 0.57, "gap_is_direct": true, "least_direct_gap_eV": 0.57, "density_g_per_cm3": 8.45, "volume_Å3_per_atom": 28.65, "magnetic_order": "none", "formation_energy_with_spin_orbit_eV_per_atom": -0.465, "band_gap_with_spin_orbit_eV": 0.45, "least_direct_gap_with_spin_orbit_eV": 0.45, "dimensions_of_bonding": 3, "is_polar": false, "nearest_neighbours_Å": {"Tl–S": 2.94, "Tl–Br": 3.25}, "neighbours": {"Tl1": "4 S at 3.16 Å, 2 Br at 3.25 Å and 8 Tl at 3.70 Å [TlS₄Br₂ octahedron]", "Tl2": "3 S (1 at 2.94 and 2 at 3.16 Å), 7 Tl at 3.49 to 3.75 Å and 2 Br at 3.51 Å", "S": "8 Tl (2 at 2.94 and 6 at 3.16 Å)", "Br": "10 Tl (2 at 3.25 and 8 at 3.51 Å)"}, "lowest_mixture_of_other_formulas": [{"formula": "Tl2S", "space_group": "P3", "share_of_atoms": 0.656, "formation_energy_eV_per_atom": -0.418, "structure_is_from": "the Materials Project"}, {"formula": "Tl6SBr4", "space_group": "P4/mnc", "share_of_atoms": 0.344, "formation_energy_eV_per_atom": -0.821, "structure_is_from": "the Materials Project"}], "energy_above_that_mixture_meV_per_atom": 13}, "structure": {"cell": {"a": 8.399, "c": 12.998}, "sites": [["Tl", "4c", 0, 0, 0], ["Tl", "16l", 0.1469, 0.6469, 0.1412], ["S", "8h", 0.3403, 0.8403, 0], ["Br", "4a", 0, 0, 0.25]], "relaxed_in": "r²SCAN+rVV10", "before_relaxation": {"source": "a calculated one, made by putting other elements into a structure from the Materials Project or the Crystallography Open Database and relaxing it with the learned potential PET-OMat", "space_group": "I4/mcm", "cell": {"a": 8.563, "c": 13.646}, "sites": [["Tl", "4c", 0, 0, 0], ["Tl", "16l", 0.1468, 0.6468, 0.1357], ["S", "8h", 0.3388, 0.8388, 0], ["Br", "4a", 0, 0, 0.25]]}}, "notes_on_the_results": {"notes": ["With a gap as narrow as this crystal's, r²SCAN+rVV10 can put the wrong valley lowest, as it does in Ge.", "Through its 4 S and 2 Br, Tl1 shares faces with 8 Tl, and corners with 22 Tl (Tl–Br/S–Tl 114 to 180°). Through its 3 S and 2 Br, Tl2 shares faces with 3 Tl, edges with 7 Tl, and corners with 16 Tl (Tl–Br/S–Tl 65 to 146°).", "The formation energy is relative to hcp Tl, orthorhombic S₈ and solid Br₂.", "The relaxed crystal is itself among the listed phases, one built by analogy with a form of Tl₅Se₂Br.", "No moments survive from a start with parallel spins.", "The band gap is direct, at Γ."], "on_the_method": {"known_error": "On compounds with a large volume per atom in our tests, it missed measured formation enthalpies by 0.06 eV per atom and volumes by 1.7% on average. Its competing phases and elements may have used any of our builds. Put on one zero, their energies agreed within 0.13 meV per atom in nine of ten, but about one magnetic run in fifty ended in another state."}}, "run_times": {"relaxation_and_ground_state": ["The learned potential PET-MAD, first guess at the structure, which DFT may not use (16 atoms): 10 s on 4 vCPUs (AMD EPYC).", "Our DFT code, r²SCAN+rVV10 single point, 2 runs (16 atoms, 3×3×3 k-mesh): 11 s (spin-polarised) and 18 s on 4 vCPUs.", "Our DFT code, r²SCAN+rVV10 relaxation, 2 runs (16 atoms): 10 s (5×5×5 k-mesh, 2 steps) and 17 s (75 k-points, 6 steps) on 16 vCPUs (Intel Xeon).", "Our DFT code, r²SCAN+rVV10 single point with band energies (16 atoms, 75 k-points, bands at 49 k-points): 9 s on 16 vCPUs (Intel Xeon).", "Our DFT code, r²SCAN+rVV10 single point with band energies (16 atoms, 75 k-points, bands at 3 k-points): 23 s on 4 vCPUs (Intel Xeon).", "Our DFT code, r²SCAN+rVV10+SOC single point with band energies, 2 runs (16 atoms, 3×3×3 k-mesh): 15 s (with a search for the band edges over many further k-points) and 16 s (bands at 6 k-points) on 16 vCPUs (Intel Xeon).", "Together these used 22 vCPU-minutes."]}}